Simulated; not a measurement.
{"formula": "Sr2MnPd3As4", "space_group": "P-4m2", "property": "plasma frequency and Fermi velocity", "method": {"name": "r²SCAN", "program": "The DFT code and BoltzTraP2 26.3.1", "known_error": "In our tests on 28 metals, its plasma frequencies missed the measured ones by 13% in the median and were mostly too high, most of all in the magnets Fe and FeSn, at 1.7 and 2.6 times the measured."}, "notes": ["BoltzTraP2 interpolated the bands from 144 irreducible k-points. The sums over the Fermi surface are at 300 K, without spin–orbit coupling. The plasma frequency is Drude's, unscreened. All electrons are taken to have one mean free path λ, which isn't calculated. Correlations that make electrons heavier are left out.", "These are the figures of the magnetic order that is given, and can change much with that order.", "The remaining notes are on the crystal's structure and ground state.", "r²SCAN can give a metal moments that are too large, or that the real one lacks, and can choose the wrong order."], "values": {"plasma_frequency_eV": 2.95, "rms_fermi_velocity_1e5_m_per_s": 4.7, "resistivity_times_mean_free_path_1e-16_ohm_m2": 29.3, "lowest_plasma_frequency_eV": 1.0, "highest_plasma_frequency_eV": 3.54, "resistivity_times_mean_free_path_along_best_axis_1e-16_ohm_m2": 20.8, "resistivity_times_mean_free_path_along_worst_axis_1e-16_ohm_m2": 161}, "structure": {"cell": {"a": 4.406, "c": 10.39}, "sites": [["Sr", "2g", 0, 0.5, 0.257], ["Mn", "1a", 0, 0, 0], ["Pd", "1b", 0.5, 0.5, 0], ["Pd", "2g", 0, 0.5, 0.6188], ["As", "1c", 0.5, 0.5, 0.5], ["As", "1d", 0, 0, 0.5], ["As", "2g", 0, 0.5, 0.8651]], "relaxed_in": "r²SCAN", "starting_structure": "a calculated one from the Alexandria database"}, "ground_state": {"method": "r²SCAN", "program": "dft", "energy_above_hull_meV_per_atom": 20, "magnetic_order": "antiferromagnetic"}, "notes_on_the_results": {"notes": ["The plasma frequency is 3.54 eV in the ab plane and 1.00 along c, with a root mean square of 2.95. On their own k-mesh, these sums have 0.30 states per eV and atom at the Fermi level.", "The resistivity times λ is 20.8 × 10⁻¹⁶ Ω m² in the ab plane and 161 along c, with a harmonic mean of 29.3."]}, "run_times": {"this_property": ["r²SCAN single point with band energies, 5 runs (20 atoms, 256 k-points, spin-polarised): from 63 s (bands at 40 k-points) to 5.0 min (bands at 320 k-points) on 16 vCPUs (AMD EPYC), summing to 14 min.", "BoltzTraP2, band interpolation and Boltzmann transport, 3 runs (20 atoms): from 6 s (18 bands, 40 irreducible k-points) to 8 s (20 bands, 144 irreducible k-points) on 4 vCPUs (AMD EPYC), summing to 21 s.", "Together these used 3.7 vCPU-hours."]}}